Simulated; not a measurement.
{"formula": "SbOF3", "space_group": "P-1", "property": "point defect", "of": {"defect": "Cl on O's site", "site": ["O", "2i", 0.0314, 0.7688, 0.6785]}, "method": {"name": "r²SCAN+rVV10 supercell at one k-point, searched from several starting structures in PBEsol, corrected for its size, and set against HSE06's band edges", "program": "VASP 6.6.1, with our DFT code for the band edges and the permittivity, and pydefect 0.10.1 for the correction"}, "notes": ["Charges from +1 to −1 were calculated, in a supercell of 60 atoms whose images lie 9.6 Å apart. There, at one mean-value k-point, away from Γ, VASP relaxed eleven defect structures with PBEsol, and then, with r²SCAN+rVV10, the best at each charge that the defect held. A relaxation stops, often at its first step in the second functional, once it is predicted to gain under 4 meV more in the first or 8 meV in the second, and that gain is counted. One that runs out of steps may have up to 50 meV left. The size correction (after Kumagai and Oba) uses a static permittivity of 2.9 to 7.2 by axis. Of two sites it is on the one that is lowest at a charge of +1, by 0.08 eV in PBEsol. Its other charges were started only there, and on another site its levels may differ.", "Only the nearest neighbours are listed, so longer bonds may be left out.", "The remaining notes are on the crystal's structure and ground state.", "The gap of a halide in r²SCAN+rVV10 is typically 25 to 35% too narrow, by our tests."], "caution": "Some of these results are doubtful; see the notes after them.", "values": {"stable_charges": null, "transition_levels": null, "formation_energy_with_fermi_level_at_valence_band_top_eV": null, "formation_energy_with_fermi_level_in_mid_gap_eV": null}, "structure": {"cell": {"a": 5.428, "b": 7.787, "c": 8.277, "alpha": 95.44, "beta": 115.02, "gamma": 100.42}, "sites": [["Sb", "2i", 0.0284, 0.0281, 0.2103], ["Sb", "2i", 0.0877, 0.3159, 0.5736], ["O", "2i", 0.0314, 0.7688, 0.6785], ["O", "2i", 0.1288, 0.8903, 0.3969], ["F", "2i", 0.0641, 0.8587, 0.0159], ["F", "2i", 0.184, 0.4475, 0.8003], ["F", "2i", 0.2336, 0.559, 0.5192], ["F", "2i", 0.3437, 0.1038, 0.9061], ["F", "2i", 0.4011, 0.1293, 0.2699], ["F", "2i", 0.4458, 0.2766, 0.6463]], "relaxed_in": "r²SCAN+rVV10", "starting_structure": "a calculated one from the Alexandria database"}, "ground_state": {"method": "r²SCAN+rVV10", "program": "our DFT code", "energy_above_hull_meV_per_atom": 33, "magnetic_order": "none"}, "notes_on_the_results": {"notes": ["The band edges are HSE06's, by our DFT code, 4.9 eV apart. Aligned by the mean electrostatic potential, HSE06's valence-band top lies 0.96 eV below r²SCAN+rVV10's, and its conduction-band bottom 0.39 eV above r²SCAN+rVV10's, whose gap is 3.55 eV with the supercell's settings. These values leave out spin–orbit coupling, which hardly changes the ground state's gap. Unless it is said below, a deep level stays put while those edges move, so its depth changes by that edge's shift.", "The defect's levels aren't settled, since at a charge of −1 the whole cell rearranged. Started from the same rearrangement, the perfect supercell gains nothing that matters in PBEsol, so the rearrangement is the defect's own, and reaches too far for this cell.", "The study goes on without counting those runs of the defect, so none of the numbers below is settled. That leaves no calculated state at a charge of −1, though one there may be stable. It may lie far lower, so any formation energy below may be far too high, and any charge beyond those that were calculated is a guess. As the Fermi level rises through the gap, the defect's charge goes from +1 to 0. (+1/0) lies 3.67 eV above the valence-band top and 1.23 eV below the conduction-band bottom. A missing state could only deepen the donor level.", "At a charge of +1, it has 2 Sb at 2.39 to 2.46 Å and 5 F at 2.68 to 2.84 Å, where O had 2 Sb at 1.91 Å and 4 F at 2.66 to 2.87 Å, and lies 0.4 Å off the site. At a charge of 0, with one unpaired electron and 35% of the atoms' spin on one Sb, it has 2 Sb at 2.30 to 2.78 Å and 3 F at 2.73 to 2.80 Å, where O had 2 Sb at 1.91 Å and 3 F at 2.74 to 2.91 Å, and lies 0.5 Å off the site.", "Formation energy, not settled: 1.72 eV with the Fermi level in mid-gap (−0.73 eV at the valence-band top and 2.93 eV at the conduction-band bottom), with chemical potentials, counted from the elements at 0 K, of −1.20 eV for Cl and −0.47 eV for O, in equilibrium with Cl₂ gas at 1000 K and 1 bar, solid SbF₅ (structure by analogy), solid SbO₂F from our own calculations and solid Sb₇F₂₉ from the Materials Project. By these energies the crystal can't form from F₂ and O₂ at 1000 K and 1 bar (−1.09 eV for F and −1.10 eV for O), so, of the growths that its competing phases allow, the one that needs the least of those gases is taken, whether or not it is the best. Where the energy is below zero, the defect would form until it had moved the Fermi level. These energies put the crystal 33 meV per atom above its competing phases of other formulas, so it is taken as level with them, which narrows the chemical potentials' range or fixes them.", "At a charge of 0 the defect can capture a hole from the valence-band top, which frees 3.67 eV. Its luminescence isn't settled, since its levels aren't, so these numbers are only for information. The atoms then move, by 5.0 amu^½ Å in mass-weighted distance, and give 1.85 eV to phonons, so the emission peaks at 1.82 eV. Of that relaxation, 0.50 eV is the correction for the cell's size, mostly for the ions' polarisation beyond it. The motion and its forces are only those within the cell. By the forces that set off that motion, the phonons' mean energy is 46 meV, and so the Huang–Rhys factor is 40. That makes the band 0.69 eV wide at half its height in the cold, and 0.81 eV at 300 K. The two states' parabolas cross 0.45 eV up, which is the classical barrier to capture without light. Any error in HSE06's gap passes into these energies.", "At a charge of −1 at least one starting structure didn't settle, or rearranged the whole cell, and is left out.", "These further numbers aren't settled. A state at a charge of −1 isn't counted, since the whole cell rearranged. If it is counted, then by r²SCAN+rVV10's own states, at +1, 0 and −1, (+1/−1) lies 1.51 eV below the conduction-band bottom.", "The remaining notes are on the crystal's structure and ground state.", "The crystal's relaxation moved far from the starting structure.", "Another structure of this formula, one built by analogy with a form of IOF₃, in space group P2_12_12_1, whose strongest bonds, judged by their lengths, form a three-dimensional network, lies 27 meV per atom below the crystal."], "on_the_method": {"known_error": "Twenty donors' levels were 0.15 eV from measured ones on average, but the seven deeper than 0.1 eV were 0.4 off and the worst 1.4; formation energies were 0.5 eV off for Schottky and Frenkel pairs, nearly all in halides, and a like calculation of neutral oxygen vacancies was 0.8 eV off."}}, "run_times": {"this_property": ["Our DFT code, r²SCAN single point (20 atoms, 40 k-points): 17 s on 4 vCPUs (AMD EPYC).", "Our DFT code, r²SCAN single point (20 atoms, 140 k-points): 16 s on 16 vCPUs (AMD EPYC).", "Our DFT code, r²SCAN single point with band energies, 2 runs (20 atoms, 40 k-points): 8 s (bands at 14 k-points) and 24 s (bands at 128 k-points) on 16 vCPUs (AMD EPYC).", "Our DFT code, HSE06 single point with band energies (20 atoms, 18 k-points, bands at 1 k-point): 51 s on 16 vCPUs (AMD EPYC).", "Our DFT code, r²SCAN single point with band energies (20 atoms, 72 k-points, bands at 4 k-points): 8 s on 16 vCPUs (AMD EPYC).", "Our DFT code, r²SCAN DFPT Γ-point phonons, permittivity and Born charges with their ground state (20 atoms, 40 k-points, further k-points of its own for the field's response): 82 s on 16 vCPUs (Intel Xeon).", "pydefect, finite-size charge corrections, 13 runs: 2 to 3 s each on 4 vCPUs (AMD EPYC), summing to 27 s.", "Its runs, timed or not, include those on the perfect crystal, and any on an element, but not those behind its hull of competing phases."]}}